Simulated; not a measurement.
{"formula": "C11H9Cl2N3O5", "space_group": "P-1", "property": "refractive index and optical absorption", "method": {"name": "r²SCAN+rVV10 by independent particles, moved to HSE06's gap, without excitons, local fields, phonons or spin–orbit coupling", "program": "dft", "known_error": "In our tests on three crystals of molecules or rare-gas atoms the refractive index was 6 to 9% too high, partly because their relaxed cells are denser than the measured ones."}, "notes": ["Local fields, which are strong in a molecule or a molecular ion, would lower the index most along its bonds, and can halve the birefringence, though they hardly changed a carbonate's.", "The onsets rest on HSE06's gap, which is too narrow in such crystals, and leave out excitons, which lower a real edge and so take back much of that error, or reverse it. In our two tests, that gap lay 0.3 and 0.4 eV above the measured edge of absorption.", "Coordinates of k are in the reciprocal axes of the conventional cell.", "The remaining notes are on the crystal's structure and ground state.", "In a crystal of molecules, the gap in r²SCAN+rVV10 was typically 35 to 45% narrower than by G₀W₀ in our tests."], "structure": {"cell": {"a": 8.563, "b": 9.128, "c": 9.109, "alpha": 71.13, "beta": 70.46, "gamma": 87.09}, "sites": [["C", "2i", 0.1004, 0.325, 0.3245], ["C", "2i", 0.1416, 0.2079, 0.4626], ["C", "2i", 0.1524, 0.4823, 0.2703], ["C", "2i", 0.1993, 0.753, 0.0918], ["C", "2i", 0.1964, 0.2846, 0.5621], ["C", "2i", 0.2156, 0.1974, 0.7112], ["C", "2i", 0.2371, 0.4427, 0.5016], ["C", "2i", 0.2676, 0.0941, 0.4089], ["C", "2i", 0.2769, 0.2701, 0.7944], ["C", "2i", 0.2944, 0.5151, 0.5889], ["C", "2i", 0.3149, 0.4291, 0.7368], ["H", "2i", 0.0302, 0.1318, 0.5433], ["H", "2i", 0.083, 0.5606, 0.0727], ["H", "2i", 0.1404, 0.803, 0.1894], ["H", "2i", 0.1684, 0.8158, 0.9825], ["H", "2i", 0.1863, 0.0733, 0.7586], ["H", "2i", 0.2285, 0.0393, 0.3356], ["H", "2i", 0.2832, 0.0044, 0.5147], ["H", "2i", 0.3335, 0.7623, 0.0624], ["H", "2i", 0.3611, 0.4858, 0.803], ["O", "2i", 0.0136, 0.6396, 0.8769], ["O", "2i", 0.0207, 0.8726, 0.706], ["O", "2i", 0.2256, 0.5363, 0.354], ["O", "2i", 0.4587, 0.3052, 0.2303], ["O", "2i", 0.4502, 0.9242, 0.7058], ["N", "2i", 0.0194, 0.2696, 0.2441], ["N", "2i", 0.1391, 0.5927, 0.1408], ["N", "2i", 0.4388, 0.1656, 0.303], ["Cl", "2i", 0.3166, 0.1578, 0.9707], ["Cl", "2i", 0.3443, 0.7119, 0.5078]], "relaxed_in": "r²SCAN+rVV10", "starting_structure": "a measured one from the Crystallography Open Database"}, "values": {"refractive_index_at_long_wavelengths": 1.79, "electronic_permittivity": 3.2, "refractive_index_at_589_nm": 1.84, "refractive_index_at_589_nm_by_polarisation": {"at 44° from a": 1.55, "at 24° from c": 1.91, "nearly perpendicular to the ac plane": 2.04}, "birefringence_at_long_wavelengths": 0.426, "birefringence_at_589_nm": 0.484, "abbe_number": 19, "onset_of_direct_absorption_at_1_per_μm_eV": 3.57, "onset_above_band_gap_eV": 0.02, "onset_of_direct_absorption_at_10_per_μm_eV": 4.08, "direct_absorption_at_589_nm_per_μm": 0, "efficiency_of_an_ideal_solar_cell_0.5_μm_thick_by_direct_absorption_percent": 0.7}, "ground_state": {"method": "r²SCAN+rVV10", "program": "dft", "energy_above_hull_meV_per_atom": 477, "magnetic_order": "none"}, "notes_on_the_results": {"notes": ["Every transition is moved up by 1.02 eV, which makes the least direct gap 3.55 eV, as in HSE06. That is also its band gap.", "The transition across r²SCAN+rVV10's least direct gap, at the zone-boundary point k = (0, 0.5, 0.5), is forbidden or nearly so: its Kane energy 2|p|²/m is under 0.01 eV. The first transition at that point whose mean Kane energy is 1 eV or more lies 1.83 eV higher.", "Some polarisation reaches 1 per μm at 3.55 eV, and each has done so by 3.90 eV. But they don't all reach it at once until 4.10 eV.", "Up to 11 eV, the mean ε₂, smoothed by 0.1 eV, has 8 peaks, of which the lowest in energy and the most prominent are 3.7 at 4.2 eV, 2.7 at 5.4 eV, 6.4 at 5.8 eV and 1.4 at 7.1 eV.", "The remaining notes are on the crystal's structure and ground state.", "Its volume ends 7% smaller than in the measured structure from which it began. The calculation leaves out thermal and zero-point expansion."]}, "run_times": {"this_property": ["HSE06 single point with band energies (60 atoms, 18 k-points, bands at 7 k-points): 50 s on 32 vCPUs (Intel Xeon).", "r²SCAN+rVV10 single point with independent-particle optics (60 atoms, 36 k-points, 262 bands, k·p interpolation between the k-points): 1.7 min on 16 vCPUs (Intel Xeon).", "r²SCAN+rVV10 single point with independent-particle optics (60 atoms, 36 k-points, 1 k-point for the optics, 86 empty bands): 64 s on 16 vCPUs (Intel Xeon).", "Together these used 71 vCPU-minutes."]}}